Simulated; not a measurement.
{"formula": "Sc11Pd4Ga9", "space_group": "Cmmm", "property": "relaxed structure and formation energy", "method": {"name": "r²SCAN", "program": "dft", "known_error": "On alloys and other crystals with few anions or none in our tests, it missed measured formation enthalpies by 0.05 eV per atom and volumes by 1.5% on average. Its competing phases and elements may have used any of our builds. Put on one zero, their energies agreed within 0.13 meV per atom in nine of ten, but about one magnetic run in fifty ended in another state."}, "notes": ["The hull is built from a list of measured and predicted phases of these elements, in the same method. Most of those were relaxed by a learned potential and then loosely by DFT, which in a few left the potential's cell as it was.", "In our tests the cohesive energies of 22 transition metals missed by 0.4 eV per atom on average, and a compound carries its elements' errors in proportion.", "The states at the Fermi level are averaged over about 0.1 eV.", "A label such as Sc1 counts that element's sites, in the structure's order.", "The formation energy is relative to hcp Sc (ferromagnetic in r²SCAN, unlike the real metal; the moments lower that metal by about 40 meV per Sc atom), fcc Pd (ferromagnetic in r²SCAN, unlike the real metal; the moments lower that metal by about 10 meV per Pd atom) and α-Ga.", "Our list of phases has no other structure of this formula, so none was compared."], "caution": "Some of these results are doubtful; see the notes after them.", "structure": {"cell": {"a": 13.295, "b": 20.041, "c": 3.313}, "sites": [["Sc", "2a", 0, 0, 0], ["Sc", "4g", 0.2974, 0, 0], ["Sc", "4i", 0, 0.1613, 0], ["Sc", "4i", 0, 0.367, 0], ["Sc", "8p", 0.2347, 0.1744, 0], ["Pd", "8q", 0.1549, 0.3984, 0.5], ["Ga", "2c", 0.5, 0, 0.5], ["Ga", "8q", 0.1042, 0.2631, 0.5], ["Ga", "8q", 0.1412, 0.072, 0.5]], "relaxed_in": "r²SCAN", "before_relaxation": {"source": "a calculated one from the Alexandria database", "space_group": "Cmmm", "cell": {"a": 13.349, "b": 20.202, "c": 3.323}, "sites": [["Sc", "2a", 0, 0, 0], ["Sc", "4g", 0.2907, 0, 0], ["Sc", "4i", 0, 0.1616, 0], ["Sc", "4i", 0, 0.364, 0], ["Sc", "8p", 0.2349, 0.1744, 0], ["Pd", "8q", 0.154, 0.3994, 0.5], ["Ga", "2c", 0.5, 0, 0.5], ["Ga", "8q", 0.1058, 0.2625, 0.5], ["Ga", "8q", 0.139, 0.0737, 0.5]]}}, "values": {"formation_energy_eV_per_atom": -0.765, "energy_above_hull_meV_per_atom": 7, "cohesive_energy_eV_per_atom": 4.36, "band_gap_eV": 0.0, "states_at_fermi_level_per_eV_per_atom": 0.48, "unenhanced_sommerfeld_coefficient_mJ_per_K2_per_mol_of_atoms": 1.13, "density_g_per_cm3": 5.82, "volume_Å3_per_atom": 18.39, "magnetic_order": "ferromagnetic", "kind_of_order_is_decided_in_this_method": false, "net_moment_μB_per_formula_unit": 0.36, "dimensions_of_bonding": 3, "is_polar": false, "nearest_neighbours_Å": {"Sc–Pd": 2.65, "Ga–Ga": 2.77, "Pd–Ga": 2.78, "Sc–Ga": 2.89}, "neighbours": {"Sc1": "8 Ga at 2.89 Å and 4 Sc (2 at 3.23 and 2 at 3.31 Å) [cuboctahedron]", "Sc2 and Sc4": "4 Pd at 2.70 to 2.72 Å, 6 Ga at 3.00 to 3.16 Å and 2 Sc at 3.31 Å", "Sc3": "8 Ga (4 at 2.97 and 4 at 3.08 Å) and 5 Sc (2 at 3.13, 1 at 3.23 and 2 at 3.31 Å)", "Sc5": "2 Pd at 2.65 Å (77° apart), 6 Ga (2 at 2.92, 2 at 2.98 and 2 at 2.99 Å) and 4 Sc (1 at 3.06, 1 at 3.13 and 2 at 3.31 Å)", "Pd": "6 Sc (2 at 2.65, 2 at 2.70 and 2 at 2.72 Å) and 3 Ga (1 at 2.78, 1 at 2.79 and 1 at 2.90 Å)", "Ga1": "4 Pd at 2.90 Å, 8 Sc (4 at 3.14 and 4 at 3.16 Å) and 2 Ga at 3.31 Å", "Ga2": "3 Ga (1 at 2.77 and 2 at 3.31 Å), 1 Pd at 2.79 Å and 8 Sc at 2.97 to 3.00 Å [anticuboctahedron]", "Ga3": "1 Pd at 2.78 Å, 3 Ga (1 at 2.88 and 2 at 3.31 Å) and 8 Sc at 2.89 to 3.08 Å"}, "shortest_distances_of_other_pairs_Å": {"Pd–Pd": 3.31}, "lowest_mixture_of_other_formulas": [{"formula": "ScGa", "space_group": "Cmcm", "share_of_atoms": 0.38, "formation_energy_eV_per_atom": -0.683, "structure_is_from": "the Materials Project"}, {"formula": "Sc4Pd3Ga", "space_group": "R-3m", "share_of_atoms": 0.37, "formation_energy_eV_per_atom": -0.851, "structure_is_from": "Alexandria"}, {"formula": "Sc3PdGa5", "space_group": "P-62m", "share_of_atoms": 0.25, "formation_energy_eV_per_atom": -0.79, "structure_is_by_analogy": true}], "energy_above_that_mixture_meV_per_atom": 7}, "notes_on_the_results": {"notes": ["DFT reaches this structure both by itself and after a learned potential has taken the relaxation's first steps. No distortion of lower symmetry was looked for, except any that an order of spins or orbitals brings, so the crystal may be unstable against one.", "The relaxed crystal is itself among the listed phases, one from Alexandria.", "The magnetic order is undecided, since the lowest states are too close to rank with confidence. DFT often gives a metal weak moments that the real one lacks, so this one's may not be real."]}, "run_times": {"relaxation_and_ground_state": ["The learned potential PET-MAD, first guess at the structure, which DFT may not use (24 atoms): 13 s on 4 vCPUs (Intel Xeon).", "r²SCAN single point, 2 runs (24 atoms, 24 k-points, spin-polarised): 30 to 34 s each on 4 vCPUs (Intel Xeon).", "r²SCAN single point, 15 runs: from 7 s (24 atoms, 99 k-points, light settings) to 77 s (48 atoms, 56 k-points, spin-polarised, light settings) on 16 vCPUs (AMD EPYC), summing to 9.3 min.", "r²SCAN relaxation, 3 runs (24 atoms, spin-polarised): from 31 s (40 k-points, 5 steps) to 2.0 min (216 k-points, 4 steps) on 16 vCPUs (AMD EPYC), summing to 3.2 min.", "r²SCAN single point with band energies (24 atoms, 216 k-points, bands at 120 k-points, spin-polarised): 2.0 min on 16 vCPUs (AMD EPYC).", "Together these used 4.0 vCPU-hours."]}}